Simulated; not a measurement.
{"formula": "Ag2SnTe3", "space_group": "Imm2", "property": "surface energy and work function", "of": {"face": "(1 0 1)", "terminations": ["2 Ag, with Sn at 0.12 Å beneath it as cut", "3 Te, with Sn at 0.85 Å beneath it as cut"]}, "method": {"name": "r²SCAN+rVV10 on a slab", "program": "dft", "known_error": "In our r²SCAN tests, work functions were 0.2 eV too low on average and up to 0.7 (37 faces of 16 crystals), and five elements' mean surface energies within 21% of measurement; compounds' are untested."}, "notes": ["The surface stress is rough: in our test on one face of a metal, it went from 0.8 to 1.9 N/m with the mesh and the thickness.", "The cut breaks 3.8 Ag–Te (2.74 Å) and 1.9 Sn–Te (2.88 Å) bonds per nm², for the two new faces together.", "The slab's two sides differ, so its energy and stress are their means, and any pair of numbers is in the order of the terminations.", "The slab is bare and stoichiometric. A learned potential (PET-OMat) chose its cut and starting positions, from which r²SCAN+rVV10 relaxed it, with its middle held. A reconstruction may have been missed, and no other thickness was tried.", "The values leave out spin–orbit coupling.", "The remaining notes are on the crystal's structure and ground state.", "r²SCAN+rVV10 puts Cu's and Ag's filled d levels too high, so such a compound's gap is typically 0.6 to 1.1 eV too narrow, and can close."], "caution": "Some of these results are doubtful; see the notes after them.", "values": {"mean_surface_energy_J_per_m2": 0.4, "work_function_eV": [4.72, 5.75], "mean_tensile_surface_stress_averaged_over_directions_N_per_m": 0.3, "outer_atoms_move_out_from_slab_middle_A": [{"Ag": -0.81}, {"Te": -0.01}]}, "structure": {"cell": {"a": 4.559, "b": 13.509, "c": 6.414}, "sites": [["Ag", "4d", 0, 0.3336, 0], ["Sn", "2a", 0, 0, 0.0315], ["Te", "2b", 0, 0.5, 0.2583], ["Te", "4d", 0, 0.1709, 0.2625]], "relaxed_in": "r²SCAN+rVV10", "starting_structure": "a calculated one, made by putting other elements into a structure from the Materials Project or the Crystallography Open Database and relaxing it with the learned potential PET-OMat", "slab": {"atoms": 24, "thickness_A": 14.9, "surface_cell": {"a": 7.82, "b": 7.82, "gamma": 119.6}}}, "ground_state": {"method": "r²SCAN+rVV10", "program": "dft", "energy_above_hull_meV_per_atom": 41, "magnetic_order": "none"}, "notes_on_the_results": {"notes": ["The atoms of so soft a crystal can stay where the learned potential left them, with forces under the limit, so the outer atoms' moves are unsure."]}, "run_times": {"this_property": ["The learned potential PET-OMat, first guess at the structure, which DFT may not use (6 atoms): 6 s on 4 vCPUs (AMD EPYC).", "The learned potential PET-OMat, screening and relaxations of candidate slabs, 3 runs (at most 112 atoms): from 32 s (1 face) to 3.3 min (14 faces) on 16 vCPUs, summing to 4.8 min.", "r²SCAN+rVV10 relaxation in a fixed cell (12 atoms, 48 k-points, cell with vacuum, 6 steps): 68 s on 4 vCPUs (AMD EPYC 9R45).", "r²SCAN+rVV10 relaxation in a fixed cell (24 atoms, 25 k-points, cell with vacuum, 6 steps): 51 s on 16 vCPUs (AMD EPYC).", "r²SCAN+rVV10 single point, 3 runs: from 40 s (12 atoms, 108 k-points, cell with vacuum) to 2.6 min (6 atoms, 1,080 k-points) on 4 vCPUs, summing to 4.1 min.", "r²SCAN+rVV10 single point, 2 runs: 41 s (12 atoms, 504 k-points) and 3.0 min (24 atoms, 49 k-points, cell with vacuum) on 16 vCPUs.", "r²SCAN+rVV10 relaxation in a fixed cell (36 atoms, 20 k-points, cell with vacuum, 6 steps): 2.2 min on 16 vCPUs (AMD EPYC).", "r²SCAN+rVV10 single point (36 atoms, 42 k-points, cell with vacuum): 2.4 min on 16 vCPUs (AMD EPYC).", "Together these used 4.0 vCPU-hours.", "These runs were for 3 cuts of its faces together."]}}